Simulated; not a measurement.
{"film": "amorphous In–Ga–Zn oxide (In:Ga:Zn = 1:1:2)", "defect": "two H in an oxygen vacancy", "method": "Plane-wave PAW DFT in VASP 6.6.1, with the potentials In_d, Ga_d_GW, Zn, O and H, at 450 eV, in a periodic amorphous cell of about 72 metal atoms, made self-consistent at the one k-point (¼, ¼, ¼). Each run begins with a rough one in PBEsol, which in a charged cell gives a BRMIX warning, as it starts from neutral atoms. Every run is a single point at a structure that r²SCAN relaxed in our DFT code, in a cell that a learned potential had quenched. A defect's structure is a minimum from a search about one site. It needn't be the lowest there, nor its charge the stable one. The cell has one defect for about 100 O, and a uniform background cancels any charge. Its O are matched to the perfect film's by the least movement, which also names any vacant site, and a distance from the defect is from the nearest of that site and its H. r²SCAN and LAK are meta-GGAs, and HSE06 is a screened hybrid. A quadrupole coupling, as NMR sees it, is C_Q = eQV_zz/h, where V_zz is the largest principal value in size of the electric field gradient at the nucleus, with the atoms at rest and no spin. η is that tensor's asymmetry, from 0 to 1, and near 1 the sign of C_Q means little. Q is 2.85783 for ²H, −25.58 for ¹⁷O, 772 for ¹¹⁵In, 107 for ⁷¹Ga and 122 for ⁶⁷Zn, in mb (Pyykkö, Mol. Phys. 116, 1328, 2018), the last good to 8%. The cores are frozen, so their polarisation is left out. The atoms described are any H, any hydroxyl's O, the nearest metal to any H on metal and, where electrons are trapped, the nearby metal or pair of metals whose spheres gain most s electrons in r²SCAN. Beside an H, those must also match the metals that hold the electrons in our DFT code. If that leaves no O or no metal, the most changed one is added, which is that within 4 Å whose 1s level the defect moves most, up or down. In, Ga and Zn count as bonded to O within 2.65, 2.35 and 2.5 Å, and to H within 2.45, 2.2 and 2.25, and H to O within 1.3.", "film's_making": "The film is modelled by 8 cubic, periodic and stoichiometric cells of 162 atoms, with no surface and no hydrogen of their own. A learned potential cooled each from a melt, at 30 K/ps from 1,900 to 700 K, at no pressure. Most compositions were cooled more slowly, but those like this one then tend to crystallise. r²SCAN relaxed the cells to zero pressure, though a cube keeps a shear stress of about 1 GPa, and aged them: it put a vacancy (neutral, and +2) or a proton at each O, or a hydride beside each metal atom, relaxed, undid that and relaxed again, and kept any form that was over 0.04 eV lower with no O–O or metal–metal bond. A wider search can still find lower ones. A sputtered or ALD film isn't made so, and its structure may differ.", "known_errors": "Against PySCF's r²SCAN with all electrons in 11 small molecules, the gradients at In, Ga and Zn were on average 10 to 12% too small with the usual potentials, and 2 to 4% with semicore ones, which free the next s and p shells. With either they were about 4% too small at O, and 3% too large at H. In four cells of amorphous InGaZnO₄, semicore potentials raised In's by 10%, Ga's by 9% and Zn's by 4%. No value here is corrected for that. In five defects' cells with the usual potentials, a cutoff of 600 eV or four k-points moved an element's in r²SCAN by under 1% on average. No larger cell was tried, and no second code has repeated a film.", "lab_check": "Against seven measured couplings of Zn, Ga and O in crystalline oxides and hydroxides, r²SCAN's median miss was 20%, which misses our bar of 15%, LAK's 20% and HSE06's 18%. r²SCAN's were 20 to 26% too small at three Ga, 43% at the one Zn, and up to 17% too large at three O. With semicore potentials, which we tried afterwards, its median miss was 18%. We found none at In or H, or in a film.", "series": "Quadrupole couplings: pairs of H in oxygen vacancies in amorphous In–Ga–Zn oxide (In:Ga:Zn = 1:1:2)", "cell": {"name": "cell 2, site 126", "atoms_with_no_defect": "In18 Ga18 Zn36 O90", "side_Å": 12.79, "film's_density_g/cm³": 5.67}, "charge": "0", "hydrogen_is": "two H on metals", "metals_about_the_vacant_site_in_the_perfect_film": "In3Zn", "atoms_within_4_Å_of_the_defect_or_described_below,_by_their_numbers_in_this_cell,_xyz_in_Å": "the vacant site: 0.58 -1.85 -0.19; H 161: 0.00 0.00 0.00; H 162: 1.83 -1.92 -0.24; Zn 58: 2.20 -2.80 1.15; In 17: -0.25 0.15 -1.71; In 3: 1.55 -2.77 -1.80; Zn 41: -1.06 1.30 1.09; O 137: 0.57 -2.29 2.00; O 132: -1.62 -0.65 1.56; In 2: -1.37 -2.75 1.04; O 96: 0.00 -1.76 -2.71; O 159: -0.19 2.63 -0.15; O 131: 0.61 -4.46 -0.72; O 122: 3.01 -1.45 -2.62; O 77: 4.10 -2.59 1.04; O 144: 2.02 1.00 -1.56; Ga 35: 1.61 2.40 -0.38; O 101: 0.13 1.38 2.70; O 94: -2.28 -0.41 -1.99; O 119: -2.18 -3.36 -0.84; In 0: 4.04 0.04 -1.61; In 15: -0.37 -0.76 3.32; O 102: 2.06 -4.70 1.77; Zn 64: -1.92 -2.27 -2.52; O 149: 2.57 2.04 1.15; Zn 43: 4.72 -0.87 1.40; O 109: -2.94 1.73 0.82; Zn 37: -3.43 0.84 -0.82; O 121: 2.37 -3.99 -3.24; O 92: 0.05 0.91 -3.62; O 86: 4.69 -4.16 -1.42; O 80: -1.10 -4.66 1.83; Ga 23: 5.23 -3.85 0.30; Ga 25: 1.30 -5.77 0.45; Ga 28: 1.73 2.31 2.77", "about_this_form": ["The film doesn't go back once this defect is undone, so its changes include a lasting rearrangement."], "nuclei": [{"nucleus": "²H of atom 161", "is": "an H on metal", "neighbours_(and_how_many_O_each_metal_has)": "In at 1.73 Å (4 O), Zn at 2.00 Å (4 O); nearest O at 2.34 and 2.64 Å", "C_Q_MHz": {"r²SCAN": 0.056, "LAK": 0.059, "HSE06": 0.056}, "η": {"r²SCAN": 0.27, "LAK": 0.26, "HSE06": 0.3}}, {"nucleus": "²H of atom 162", "is": "an H on metal", "neighbours_(and_how_many_O_each_metal_has)": "Zn at 1.69 Å (3 O), In at 1.80 Å (4 O); nearest O at 2.59 and 2.70 Å", "C_Q_MHz": {"r²SCAN": 0.061, "LAK": 0.063, "HSE06": 0.063}, "η": {"r²SCAN": 0.48, "LAK": 0.47, "HSE06": 0.49}}, {"nucleus": "¹⁷O of atom 80", "is": "the most changed O within 4 Å", "neighbours_(and_how_many_O_each_metal_has)": "Zn at 1.93 Å (4 O), In at 2.08 Å (5 O), In at 2.17 Å (6 O)", "from_the_defect_Å": 3.85, "in_the_perfect_film": "Zn at 2.01 Å (4 O), Zn at 2.09 Å (4 O), In at 2.26 Å (6 O), In at 2.37 Å (6 O)", "moved_from_there_Å": 0.57, "in_the_perfect_film_in_r²SCAN": {"C_Q_MHz": -2.8, "η": 0.58}, "C_Q_MHz": {"r²SCAN": 4.29, "LAK": 4.0, "HSE06": 4.48}, "η": {"r²SCAN": 0.49, "LAK": 0.52, "HSE06": 0.47}}, {"nucleus": "¹¹⁵In of atom 17", "is": "the nearest metal to an H on metal", "neighbours": "O at 2.08, 2.12, 2.17 and 2.42 Å; H at 1.73 Å; nearest metal Zn at 3.05 Å", "from_the_defect_Å": 1.73, "in_the_perfect_film": "O at 2.03, 2.11, 2.11, 2.15 and 2.30 Å; nearest metal In at 3.12 Å", "moved_from_there_Å": 0.44, "in_the_perfect_film_in_r²SCAN": {"C_Q_MHz": -219, "η": 0.68}, "C_Q_MHz": {"r²SCAN": -447, "LAK": -442, "HSE06": -469}, "η": {"r²SCAN": 0.65, "LAK": 0.64, "HSE06": 0.65}}, {"nucleus": "⁶⁷Zn of atom 58", "is": "the nearest metal to an H on metal", "neighbours": "O at 1.91, 1.92 and 2.00 Å; H at 1.69 Å; nearest metal In at 3.02 Å", "from_the_defect_Å": 1.69, "in_the_perfect_film": "O at 1.88, 1.89, 1.97 and 2.14 Å; nearest metal In at 3.04 Å", "moved_from_there_Å": 0.44, "in_the_perfect_film_in_r²SCAN": {"C_Q_MHz": 25.0, "η": 0.97}, "C_Q_MHz": {"r²SCAN": 33.4, "LAK": 34.0, "HSE06": 34.0}, "η": {"r²SCAN": 0.67, "LAK": 0.65, "HSE06": 0.7}}], "other_atoms_within_4_Å": {"columns": "the atom (and its neighbours), its distance from the defect in Å, C_Q in MHz in the perfect film in r²SCAN, the same here in r²SCAN, LAK and HSE06, and η here in r²SCAN", "rows": ["In 3 (4 O and 1 H, was 5 O) 1.80 289 -198 -199 -206 0.14", "Zn 41 (4 O and 1 H, was 4 O) 2.00 19.7 24.9 25.2 25.3 0.20", "O 137 (In3Zn) 2.23 3.91 2.41 2.35 2.46 0.82", "O 132 (In2Zn2) 2.34 -1.71 2.67 2.56 2.79 0.36", "In 2 (5 O, was 6 O) 2.48 191 199 197 211 0.60", "O 96 (In2Zn2) 2.59 2.16 1.55 1.45 1.56 0.48", "O 159 (GaZn2) 2.64 4.19 -3.08 -2.91 3.30 0.99", "O 131 (In2Ga) 2.67 5.67 5.17 4.83 5.42 0.29", "O 122 (In3) 2.70 2.70 2.28 1.96 2.52 0.51", "O 77 (GaZn2, was InGaZn2) 2.70 2.50 5.65 5.23 5.83 0.29", "O 144 (In3Ga) 2.74 1.63 2.42 2.28 2.52 0.47", "Ga 35 (4 O) 2.91 15.6 15.0 15.0 15.7 0.20", "O 101 (InGaZn2) 3.03 -3.47 -3.08 -2.90 -3.21 0.48", "O 94 (InZn3, was In2Zn2) 3.05 -2.19 -2.83 -2.73 -2.86 0.34", "O 119 (In3Zn) 3.21 -1.02 1.92 1.80 2.04 0.45", "In 0 (5 O, was 6 O) 3.26 -288 -224 -223 -239 0.57", "In 15 (6 O) 3.42 -216 172 169 181 0.83", "O 102 (InGaZn2) 3.44 2.02 1.91 1.83 1.97 0.49", "Zn 64 (4 O) 3.44 -40.1 -16.4 -16.6 -17.1 0.64", "O 149 (Ga2Zn) 3.48 5.38 5.26 4.84 5.46 0.57", "Zn 43 (3 O, was 4 O) 3.48 -23.7 62.0 62.8 62.5 0.06", "O 109 (Zn3, was Zn4) 3.51 1.06 3.62 3.44 3.73 0.39", "Zn 37 (4 O) 3.63 22.0 -23.5 -23.7 -24.8 0.47", "O 121 (In2GaZn) 3.69 -2.52 -2.68 -2.54 -2.80 0.69", "O 92 (In2Zn2) 3.74 1.95 -1.74 -1.61 -1.86 0.73", "O 86 (In2GaZn) 3.82 -3.05 -3.17 -2.99 -3.28 0.54", "Ga 23 (4 O) 3.96 22.9 -13.7 -13.6 -14.2 0.48", "Ga 25 (4 O) 3.96 12.7 -15.0 -15.1 -15.9 0.60", "Ga 28 (4 O) 4.00 12.1 15.2 15.1 15.5 0.11"]}, "run_times": ["r²SCAN ground state, with core levels and field gradients, in VASP, 2 runs (162 to 163 atoms): 608 to 749 s each on 16 vCPUs (AMD EPYC).", "LAK ground state, with core levels and field gradients, in VASP (163 atoms): 640 s on 16 vCPUs (Intel Xeon).", "HSE06 ground state, with core levels and field gradients, in VASP (163 atoms): 2,974 s on 16 vCPUs (AMD EPYC)."]}